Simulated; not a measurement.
{"formula": "HgCd3Se4", "space_group": "Pmn2_1", "property": "electric field gradients and quadrupole couplings", "method": {"name": "r²SCAN+rVV10", "program": "dft", "known_error": "These runs use's own PAW data, which differ from the ground state's."}, "notes": ["The gradients are for atoms at rest. Vzz is the tensor's principal value of largest size. A coupling is the size of eQVzz/h, for the isotope's tabulated quadrupole moment Q (Stone, IAEA, INDC(NDS)-0833, 2021). A site's number counts its element's sites in the structure's order.", "Spin–orbit coupling is left out, which can move the gradients at and beside Hg. In our tests it moved some heavy elements' by next to nothing, and Bi's in Bi₂Se₃ by over half.", "We haven't compared a gradient at Hg with measurement, so the known error doesn't cover it.", "The remaining notes are on the crystal's structure and ground state.", "Without spin–orbit coupling, a narrow gap in r²SCAN+rVV10 of a compound of Sb, Te, Hg or Tl can be too wide as well as too narrow.", "With spin–orbit coupling a gap in r²SCAN+rVV10 is usually too narrow, so it needn't be nearer the real one than the gap without."], "caution": "Some of these results are doubtful; see the notes after them.", "values": {"sites": {"Hg": {"Vzz_1e21_V_per_m2": -0.32, "asymmetry": 0.42, "Vzz_axis": "towards a neighbouring Se", "isotope": "201Hg", "quadrupole_coupling_size_MHz": 3.02, "highest_NQR_line_MHz": 1.55}, "Cd1": {"Vzz_1e21_V_per_m2": -0.42, "asymmetry": 0.33}, "Cd2": {"Vzz_1e21_V_per_m2": 0.21, "asymmetry": 0.95}, "Se1": {"Vzz_1e21_V_per_m2": 5.51, "asymmetry": 0.03}, "Se2": {"Vzz_1e21_V_per_m2": 5.45, "asymmetry": 0.09}, "Se3": {"Vzz_1e21_V_per_m2": 5.36, "asymmetry": 0.07}}}, "structure": {"cell": {"a": 8.643, "b": 7.488, "c": 7.061}, "sites": [["Hg", "2a", 0, 0.1661, 0], ["Cd", "2a", 0, 0.8335, 0.5008], ["Cd", "4b", 0.25, 0.6665, 0.0006], ["Se", "2a", 0, 0.1665, 0.6222], ["Se", "2a", 0, 0.8311, 0.1261], ["Se", "4b", 0.2485, 0.6658, 0.626]], "relaxed_in": "r²SCAN+rVV10", "starting_structure": "a calculated one from the Alexandria database"}, "ground_state": {"method": "r²SCAN+rVV10", "program": "dft", "energy_above_hull_meV_per_atom": 11, "magnetic_order": "none"}, "notes_on_the_results": {"notes": ["Where the asymmetry is near 1, Vzz's sign and axis say little.", "The remaining notes are on the crystal's structure and ground state.", "The ground state's band edges weren't searched for again with spin–orbit coupling, so its gap with that may be too wide."]}, "run_times": {"this_property": ["r²SCAN+rVV10 single point with electric field gradients (16 atoms, 96 k-points): 41 s on 4 vCPUs (Intel Xeon)."]}}